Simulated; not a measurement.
{"formula": "Y2FeC4", "space_group": "Ibam", "property": "thermal expansion", "method": {"name": "the quasi-harmonic approximation to first order (Grüneisen's relation), by finite displacements in r²SCAN", "program": "The DFT code for the forces and stresses, with our own scripts for the phonons and their sums", "known_error": "In our test of r²SCAN on 24 metals, mostly elements, the mean coefficient near 300 K was typically 10% from the measured one, and nine in ten were within 27%, while along an axis r²SCAN and PBEsol differed by up to 7 × 10⁻⁶/K in seven metals, and by 17 in a layered one."}, "notes": ["The phonons are frozen waves at 3 special wavevectors, in supercells of up to 56 atoms, with the crystal pulled and pushed by up to 0.8%.", "The modes and the stiffness are kept as at 0 K, so above 300 K a real crystal's coefficient usually rises further than these do.", "The full quasi-harmonic approximation, which lets the crystal soften as it swells and here, as a simplification, takes each frequency as a straight line in the strain, is no surer than the first order.", "The middle third of the modes may mix unlike ones, so its mean frequency may be that of none of them.", "The listed modes are at the volume of 0 K, and their Grüneisen parameters are for pressure from all sides. A single mode's is less sure than a group's, above all at a low frequency.", "In a metal the axes are much less sure than their mean.", "Left out are defects, melting and other changes of phase, and any anharmonicity beyond the modes' shift with strain.", "The spins are held in their order of 0 K at every temperature, so the change of volume as that order is lost, as in Invar, is left out too, as is their heat capacity.", "Heat's excitation of an ion's low-lying d or f levels isn't calculated, so where such levels are unequally filled the axes can be far off.", "In our test of r²SCAN on magnetic metals, the mean coefficient was 1% too high for Fe, 18% too high for Co, 19% too low for Ni (against values from memory), and 2.4 times the measured one for Cr, which is near its Néel point.", "A mean coefficient is over the directions, and at one temperature unless a range is named. The bulk moduli are Reuss's bound. Those at 0 and 300 K are the static lattice's at those temperatures' volumes, so they have only the softening that comes from swelling. The modes are grouped by frequency, and their Grüneisen parameters are weighted by heat capacity. Those, the thermal pressures and any compliances are at the volume of 0 K with zero-point motion, and the mean coefficient is the thermal pressure over three times the modulus there.", "Wavevectors q are in the reciprocal axes of the conventional cell.", "The remaining notes are on the crystal's structure and ground state.", "r²SCAN puts the magnetic metals Cr, Fe and Co too low in energy beside many of their compounds, so one that has been made can seem unstable, most of all where that element is among its competing phases."], "caution": "The crystal's structure or ground state is in some doubt; see the notes after the results.", "values": {"mean_linear_expansion_at_300_K_1e-6_per_K": 7.1, "expansion_by_axis_at_300_K_1e-6_per_K": {"a": 1.3, "b": 12.7, "c": 7.1}, "thermal_pressure_by_axis_at_300_K_MPa_per_K": {"a": 2.4, "b": 3.0, "c": 3.4}, "compliances_at_0_K_per_TPa": {"S11": 4.81, "S22": 8.17, "S33": 3.17, "S12": -3.39, "S13": -0.02, "S23": -1.15}, "mean_linear_expansion_by_temperature_1e-6_per_K": {"100 K": 2.9, "200 K": 5.6, "300 K": 7.1, "400 K": 7.8, "500 K": 8.2, "700 K": 8.6, "1000 K": 8.8, "1300 K": 8.9}, "mean_linear_expansion_from_300_to_1000_K_1e-6_per_K": 8.3, "fully_quasi_harmonic_expansion_at_300_K_1e-6_per_K": 7.3, "mean_gruneisen_parameter_at_300_K": 1.32, "mean_frequency_by_third_of_the_modes_cm-1": {"lowest": 149, "middle": 376, "highest": 767}, "gruneisen_parameter_by_third_of_the_modes": {"lowest": 1.4, "middle": 1.5, "highest": 1.0}, "part_of_mean_expansion_by_third_of_the_modes_1e-6_per_K": {"lowest": 3.2, "middle": 2.8, "highest": 1.0}, "thermal_pressure_at_300_K_MPa_per_K": 3.0, "zero_point_swelling_percent_of_volume": 0.71, "volume_at_300_K_Å3_per_atom": 13.02, "density_at_300_K_g_per_cm3": 5.13, "static_bulk_modulus_GPa": 147, "bulk_modulus_at_0_K_GPa": 143, "bulk_modulus_at_300_K_GPa": 140, "heat_capacity_at_constant_pressure_at_300_K_J_per_K_mol_atoms": 18.1, "specific_heat_at_300_K_J_per_g_K": 0.449, "electrons_part_of_heat_capacity_J_per_K_mol_atoms": 0.1, "calculated_wavevectors": [{"at": "q = (1/4, 1/4, 0)", "percent_of_zone": 25.0, "modes_as_cm-1_and_gruneisen_parameter": [[42, 1.6], [49, 0.4], [88, 1.1], [103, 1.2], [121, 1.6], [140, 0.8], [147, 2.6], [160, 1.6], [168, 1.7], [174, 1.41], [180, 0.6], [182, 1.56], [189, 0.6], [191, 1.1], [224, 0.39], [224, 1.26], [298, 0.9], [352, 1.74], [364, 1.9], [370, 1.5], [393, 1.66], [395, 3.65], [404, 1.88], [407, 1.53], [415, 1.68], [417, 1.82], [479, 0.0], [494, 1.39], [507, 1.09], [514, 1.12], [518, 1.13], [523, 0.79], [531, 0.96], [551, 1.31], [562, 1.31], [583, 1.09], [600, 0.62], [637, 1.06], [1256, 0.45], [1273, 0.32], [1282, 0.39], [1316, 0.36]]}, {"at": "q = (1/4, 3/4, 0)", "percent_of_zone": 25.0, "modes_as_cm-1_and_gruneisen_parameter": [[77, 1.3], [84, 0.5], [96, 1.4], [106, 1.1], [114, 1.7], [123, 0.7], [152, 1.7], [159, 1.8], [167, 0.7], [176, 1.13], [180, 1.64], [187, 1.58], [189, 1.18], [203, 0.64], [214, 1.4], [218, 0.27], [301, 0.86], [329, 2.22], [372, 1.44], [379, 1.66], [382, 1.63], [399, 1.81], [410, 2.19], [411, 0.9], [414, 2.36], [416, 1.83], [484, 0.34], [498, 1.29], [504, 1.12], [512, 1.13], [515, 1.14], [523, 0.81], [529, 0.97], [548, 1.25], [565, 1.31], [580, 1.09], [601, 0.65], [641, 1.05], [1261, 0.47], [1273, 0.36], [1290, 0.45], [1308, 0.17]]}, {"at": "q = (1/4, 1/4, 1/2)", "percent_of_zone": 50.0, "modes_as_cm-1_and_gruneisen_parameter": [[106, 0.7], [114, 1.2], [120, 1.6], [126, 1.2], [138, 1.7], [143, 1.9], [149, 1.7], [149, 2.1], [172, 1.34], [184, 1.21], [192, 1.43], [200, 1.43], [206, 1.46], [213, 1.45], [259, 1.0], [260, 0.91], [268, 1.42], [269, 1.44], [365, 2.02], [372, 1.96], [381, 1.88], [389, 1.8], [413, 1.78], [417, 1.75], [453, 1.5], [457, 1.51], [489, 1.17], [490, 1.17], [527, 0.97], [529, 0.97], [552, 1.04], [555, 1.03], [569, 0.96], [573, 0.97], [584, 1.03], [593, 1.05], [620, 0.92], [621, 0.9], [1261, 0.45], [1268, 0.45], [1290, 0.52], [1291, 0.52]]}]}, "structure": {"cell": {"a": 7.452, "b": 9.663, "c": 5.009}, "sites": [["Y", "8j", 0.1579, 0.3559, 0], ["Fe", "4a", 0, 0, 0.25], ["C", "8j", 0.1638, 0.6286, 0], ["C", "8j", 0.1648, 0.0777, 0]], "relaxed_in": "r²SCAN", "starting_structure": "a calculated one from the Materials Project"}, "ground_state": {"method": "r²SCAN", "program": "dft", "energy_above_hull_meV_per_atom": 6, "magnetic_order": "antiferromagnetic"}, "notes_on_the_results": {"notes": ["As a check, a set that samples the zone more coarsely (2 special wavevectors, in supercells of up to 56 atoms) gives a mean coefficient of 7.2 × 10⁻⁶/K and a mean Grüneisen parameter of 1.34, both at 300 K. Along an axis the two sets' coefficients differ by up to 0.2 × 10⁻⁶/K. Both sets were chosen by the learned potential PET-OMat, which gives 9.3 × 10⁻⁶/K for the mean coefficient at 300 K, on a structure that the potential relaxed and DFT didn't.", "In the coarser set of wavevectors, the Grüneisen parameters of the groups of modes differ by up to 0.03, and their mean frequencies by up to 1%.", "Modes with a negative Grüneisen parameter cancel under 1% of what the rest adds to the mean coefficient. In the coarser set that share is 0%.", "In DFT the crystal has no imaginary mode at the wavevectors that were calculated for these numbers, near the volume that zero-point motion gives it. The electrons are smeared by 0.25 eV, which can hide an instability that comes from states near the Fermi level. The crystal is stable throughout the zone in the learned potential PET-OMat, on a structure that the potential relaxed and DFT didn't.", "A separate calculation of its harmonic spectrum, by frozen waves, found no imaginary mode at its own wavevectors.", "The remaining notes are on the crystal's structure and ground state.", "DFT often gives a metal weak moments that the real one lacks, so this one's may not be real."]}, "run_times": {"this_property": ["The learned potential PET-OMat, relaxation, and quasi-harmonic phonons in supercells (14-atom unit cell): 2.9 min on 4 vCPUs (AMD EPYC).", "r²SCAN single point, 554 runs (spin-polarised): from 16 s (28 atoms, 120 k-points) to 4.5 min (56 atoms, 50 k-points) on 16 vCPUs, summing to 19 h.", "Together these used 308 vCPU-hours."]}}